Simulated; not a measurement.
{"formula": "Nb3V2B6", "space_group": "Cmmm", "property": "optical response and colour of a metal", "method": {"name": "r²SCAN", "program": "dft", "known_error": "In our tests on 21 metals, its reflectance near 633 nm missed the measured one by 4 percentage points in the median, but by 19 to 28 in copper, TiN and AuAl₂, and in an earlier test by 38 in VN."}, "notes": ["The spectrum is that of independent particles, without local fields or spin–orbit coupling. The free electrons' damping isn't calculated, but taken as 0.1 eV. The transitions between bands are smeared by 0.1 eV, and their lifetimes, which would smooth peaks and dips, are left out.", "A reflectance is a flat surface's at normal incidence, and the colour is that of its mirror reflection in daylight. They and ε are means over polarisations. The film is free-standing and has that mean ε, and the sunlight is AM1.5G. The sphere is far smaller than the wavelength, and a value for a range is a mean over photon energy.", "The lowest plasmon is taken as the first energy at which ε₁ rises through zero with an ε₂ under 2, or under 5 if that zero is sharp. The strongest peak of energy loss can lie far higher. Over 8 eV ε₁ often grazes zero, so the plasmon can be many eV wide, and another zero could have counted. Its energy hasn't been tested against measurement."], "structure": {"cell": {"a": 3.08, "b": 22.167, "c": 3.218}, "sites": [["Nb", "2a", 0, 0, 0], ["Nb", "4i", 0, 0.3809, 0], ["V", "4j", 0, 0.1982, 0.5], ["B", "4i", 0, 0.2723, 0], ["B", "4j", 0, 0.0846, 0.5], ["B", "4j", 0, 0.4586, 0.5]], "relaxed_in": "r²SCAN", "starting_structure": "a calculated one from the Open Quantum Materials Database"}, "values": {"unscreened_plasma_energy_of_free_electrons_eV": 4.57, "least_unscreened_plasma_energy_over_polarisations_eV": 4.25, "polarisation_of_plasmon_and_onset": "along b", "lowest_plasmon_eV": 23.18, "interband_onset_eV": null, "reflectance_percent": {"450 nm": 49, "550 nm": 51, "633 nm": 54, "650 nm": 54}, "permittivity_at_633_nm": {"ε1": 1.5, "ε2": 22}, "interband_ε2": {"0.5 eV": 69, "0.75 eV": 43, "1 eV": 34, "1.25 eV": 34, "1.5 eV": 26, "2 eV": 21, "3 eV": 16, "5 eV": 12}, "colour_CIELAB": {"L*": 77, "a*": 1, "b*": 3, "C*": 3}, "sunlight_absorbed_by_an_opaque_piece_percent": 41, "daylight_through_a_10_nm_film_percent": 22, "width_of_hyperbolic_range_eV": 0.0, "absorption_of_a_small_sphere_in_water_um2_per_um3": {"400 to 700 nm": 13, "700 to 1350 nm": 4.9}, "mean_interband_ε2_from_800_to_2500_nm": 39}, "ground_state": {"method": "r²SCAN", "program": "dft", "energy_above_hull_meV_per_atom": 43, "magnetic_order": "none"}, "notes_on_the_results": {"notes": ["The free electrons' plasma energy is 4.57 eV (4.6 along a, 4.9 along b and 4.2 along c). The plasmon is given for light polarised along b, where the crystal conducts best. That polarisation's ε₁ first rises through zero at 1.69 eV, but with an ε₂ of 25 that is too damped to count as a plasmon. The lowest zero that is sharp, or has little loss, is the plasmon at 23.18 eV.", "For light polarised along b, the ε₂ of the transitions between bands is already over 1 at 0.3 eV, the lowest energy that is looked at, so no onset is given. A clear window, in which it stays under 1 just above the plasmon, is looked for only where the plasmon lies under 5 eV.", "At 633 nm, by axis, ε is −0.69 + 18i along a, 1.6 + 23i along b and 3.4 + 24i along c. Depending on the polarisation, it reflects 53% along a, 55% along b and 54% along c, a contrast of 2 points.", "The absorption of a small sphere of it in water has no strong, clear peak between 0.5 and 5 eV, but rises to 43 μm² per μm³ by 5 eV. The sphere's plasmon needs ε₁ near −3.5 and a small ε₂.", "From 3.57 eV to 6.09 eV, ε₁ is negative for one polarisation and positive for another, and that is the widest of several such stretches. But to count as hyperbolic it has to be larger in size than ε₂ in both, and no such range is 0.05 eV wide. Within that stretch it comes nearest at 3.84 eV, where ε is 2.1 + 15i along a, 0.92 + 13i along b and −2.2 + 16i along c."]}, "run_times": {"this_property": ["r²SCAN single point with independent-particle optics (11 atoms, 630 k-points, 315-point k-mesh for the optics, 107 bands, k·p interpolation between the k-points): 82 s on 4 vCPUs (AMD EPYC)."]}}